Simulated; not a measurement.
{"formula": "Ag4CuF5", "space_group": "I4/m", "property": "lattice thermal conductivity", "of": {"temperature_K": 300}, "method": {"name": "harmonic phonons by finite displacements in r²SCAN", "program": "Our DFT code for the forces and phonopy 4.13 for the interpolation, with our own scripts for the force constants and sums", "known_error": "In our tests of r²SCAN, 11 of 136 crystals with a measured structure had an imaginary mode, and in 7 crystals whose lowest mode was at 20i to 73i cm⁻¹, VASP's lay within 9 cm⁻¹ of it."}, "notes": ["Its magnetic state has less symmetry than its space group, as has any distortion that comes with it, which can split modes, and where it makes two kinds of one named point, the softer is listed.", "The electrons are smeared by 0.15 eV, which weakens any anomaly that comes from the Fermi surface.", "The k-points can move a metal's low modes far: in our tests a denser mesh raised one by half in one metal, and made a large imaginary one real in another.", "The spectrum is that of this magnetic state, and weak moments that the real metal lacks could hide an instability.", "Wavevectors q are in the reciprocal axes of the conventional cell.", "The remaining notes are on the crystal's structure and ground state.", "Without a U, r²SCAN can turn an insulating oxide or halide with moments into a metal.", "r²SCAN can give a metal moments that are too large, or that the real one lacks, and can choose the wrong order."], "caution": "Some of these results are doubtful; see the notes after them.", "structure": {"cell": {"a": 8.691, "c": 3.724}, "sites": [["Ag", "8h", 0.1421, 0.405, 0], ["Cu", "2a", 0, 0, 0], ["F", "2b", 0, 0, 0.5], ["F", "8h", 0.1338, 0.8049, 0]], "relaxed_in": "r²SCAN", "starting_structure": "a calculated one from the Open Quantum Materials Database"}, "values": {"conductivity_W_per_m_K": null}, "ground_state": {"method": "r²SCAN", "program": "our DFT code", "energy_above_hull_meV_per_atom": 12, "magnetic_order": "antiferromagnetic"}, "notes_on_the_results": {"notes": ["No conductivity was calculated, since the Boltzmann equation needs every phonon to be real.", "There are imaginary modes at 4 of the 8 wavevectors that were calculated. The lowest calculated mode is 46i cm⁻¹ at q = (1/2, 0, 1/2). It has 80% of its kinetic energy on F and 20% on Ag. F moves furthest. So in r²SCAN the crystal would distort at 0 K, but that functional can invent such a mode in a magnetic metal. In our test it gave a stable ferromagnet (hcp Co) a mode of about 250i cm⁻¹ in two codes, where PBEsol has a real one at 266 cm⁻¹.", "The remaining notes are on the crystal's structure and ground state.", "In its magnetic order, a distortion strains the crystal by up to 2.8% and shifts atoms by up to 0.04 Å, which is averaged out in the structure that is given."]}, "run_times": {"this_property": ["Our DFT code, r²SCAN single point, 167 runs (spin-polarised): from 37 s (20 atoms, 288 k-points) to 6.3 min (20 atoms, 768 k-points) on 16 vCPUs (AMD EPYC), summing to 6.4 h.", "Our DFT code, r²SCAN single point, 45 runs (40 atoms, 384 k-points, spin-polarised): 2.8 to 7.3 min each on 32 vCPUs (AMD EPYC), summing to 3.7 h.", "phonopy, phonon spectrum and thermal properties from given force constants (10 atoms): 2 s on 4 vCPUs (Intel Xeon).", "phonopy, phonon density of states from given force constants (10 atoms): 1 s on 4 vCPUs (Intel Xeon).", "Together these used 221 vCPU-hours."]}}